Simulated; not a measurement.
{"film": "amorphous In–Ga–Zn oxide (In:Ga:Zn = 1:1:2)", "defect": "one H in an oxygen vacancy", "method": "Plane-wave PAW DFT in VASP 6.6.1, with the potentials In_d, Ga_d_GW, Zn, O and H, at 450 eV, in a periodic amorphous cell of about 72 metal atoms, made self-consistent at the one k-point (¼, ¼, ¼). Each run begins with a rough one in PBEsol, which in a charged cell gives a BRMIX warning, as it starts from neutral atoms. Every run is a single point at a structure that r²SCAN relaxed in our DFT code, in a cell that a learned potential had quenched. A defect's structure is a minimum from a search about one site. It needn't be the lowest there, nor its charge the stable one. The cell has one defect for about 100 O, and a uniform background cancels any charge. Its O are matched to the perfect film's by the least movement, which also names any vacant site, and a distance from the defect is from the nearest of that site and its H. r²SCAN and LAK are meta-GGAs, and HSE06 is a screened hybrid. A quadrupole coupling, as NMR sees it, is C_Q = eQV_zz/h, where V_zz is the largest principal value in size of the electric field gradient at the nucleus, with the atoms at rest and no spin. η is that tensor's asymmetry, from 0 to 1, and near 1 the sign of C_Q means little. Q is 2.85783 for ²H, −25.58 for ¹⁷O, 772 for ¹¹⁵In, 107 for ⁷¹Ga and 122 for ⁶⁷Zn, in mb (Pyykkö, Mol. Phys. 116, 1328, 2018), the last good to 8%. The cores are frozen, so their polarisation is left out. The atoms described are any H, any hydroxyl's O, the nearest metal to any H on metal and, where electrons are trapped, the nearby metal or pair of metals whose spheres gain most s electrons in r²SCAN. Beside an H, those must also match the metals that hold the electrons in our DFT code. If that leaves no O or no metal, the most changed one is added, which is that within 4 Å whose 1s level the defect moves most, up or down. In, Ga and Zn count as bonded to O within 2.65, 2.35 and 2.5 Å, and to H within 2.45, 2.2 and 2.25, and H to O within 1.3.", "film's_making": "The film is modelled by 8 cubic, periodic and stoichiometric cells of 162 atoms, with no surface and no hydrogen of their own. A learned potential cooled each from a melt, at 30 K/ps from 1,900 to 700 K, at no pressure. Most compositions were cooled more slowly, but those like this one then tend to crystallise. r²SCAN relaxed the cells to zero pressure, though a cube keeps a shear stress of about 1 GPa, and aged them: it put a vacancy (neutral, and +2) or a proton at each O, or a hydride beside each metal atom, relaxed, undid that and relaxed again, and kept any form that was over 0.04 eV lower with no O–O or metal–metal bond. A wider search can still find lower ones. A sputtered or ALD film isn't made so, and its structure may differ.", "known_errors": "Against PySCF's r²SCAN with all electrons in 11 small molecules, the gradients at In, Ga and Zn were on average 10 to 12% too small with the usual potentials, and 2 to 4% with semicore ones, which free the next s and p shells. With either they were about 4% too small at O, and 3% too large at H. In four cells of amorphous InGaZnO₄, semicore potentials raised In's by 10%, Ga's by 9% and Zn's by 4%. No value here is corrected for that. In five defects' cells with the usual potentials, a cutoff of 600 eV or four k-points moved an element's in r²SCAN by under 1% on average. No larger cell was tried, and no second code has repeated a film.", "lab_check": "Against seven measured couplings of Zn, Ga and O in crystalline oxides and hydroxides, r²SCAN's median miss was 20%, which misses our bar of 15%, LAK's 20% and HSE06's 18%. r²SCAN's were 20 to 26% too small at three Ga, 43% at the one Zn, and up to 17% too large at three O. With semicore potentials, which we tried afterwards, its median miss was 18%. We found none at In or H, or in a film.", "series": "Quadrupole couplings: single H atoms in oxygen vacancies in amorphous In–Ga–Zn oxide (In:Ga:Zn = 1:1:2)", "cell": {"name": "cell 8, site 130", "atoms_with_no_defect": "In18 Ga18 Zn36 O90", "side_Å": 12.73, "film's_density_g/cm³": 5.67}, "charge": "−1", "hydrogen_is": "H on metal", "metals_about_the_vacant_site_in_the_perfect_film": "InGaZn2", "atoms_within_4_Å_of_the_defect_or_described_below,_by_their_numbers_in_this_cell,_xyz_in_Å": "the vacant site: -1.41 -0.91 0.65; H 161: 0.00 0.00 0.00; Zn 60: 0.01 -0.78 -1.41; Ga 29: -0.62 -0.64 2.05; In 0: -1.90 -2.46 0.59; Ga 28: -0.26 1.70 0.04; O 126: -0.49 1.25 1.85; O 89: 1.02 1.87 -1.35; O 84: -3.33 -1.71 -0.85; O 139: 1.86 -1.11 -1.59; O 108: -0.87 -2.52 -1.48; Zn 68: 2.56 0.61 -1.12; O 144: -1.97 2.01 -0.63; O 160: -1.12 0.18 -2.68; Zn 69: -4.33 -0.63 0.50; O 125: -1.56 -1.09 3.63; O 91: 1.14 -0.97 2.65; O 99: -3.91 -2.54 1.71; O 118: -1.60 -4.37 1.46; Zn 52: -3.33 -1.99 3.46; In 6: -2.43 -1.54 -2.75; O 138: -4.34 0.79 1.99; Ga 27: 2.41 -2.64 -0.77; O 129: -0.03 3.74 0.13; O 72: 1.82 -3.28 0.81; O 119: 3.72 1.11 0.29", "about_this_form": ["Its H is bonded as at charge +1, and metals nearby trap the two further electrons. Except in Ga-rich films with no In, such forms nearly always lie over their site's form at +1 in HSE06, even with the Fermi level at the conduction edge."], "nuclei": [{"nucleus": "²H of atom 161", "is": "an H on metal", "neighbours_(and_how_many_O_each_metal_has)": "Zn at 1.61 Å (3 O), Ga at 1.72 Å (4 O); nearest O at 2.29 and 2.53 Å", "C_Q_MHz": {"r²SCAN": 0.066, "LAK": 0.068, "HSE06": 0.067}, "η": {"r²SCAN": 0.62, "LAK": 0.63, "HSE06": 0.63}}, {"nucleus": "¹⁷O of atom 144", "is": "the most changed O within 4 Å", "neighbours_(and_how_many_O_each_metal_has)": "Ga at 1.86 Å (4 O), Zn at 1.91 Å (4 O), In at 2.03 Å (5 O)", "from_the_defect_Å": 2.88, "in_the_perfect_film": "Ga at 1.87 Å (4 O), Zn at 2.06 Å (5 O), In at 2.08 Å (5 O), Zn at 2.31 Å (5 O)", "moved_from_there_Å": 0.29, "in_the_perfect_film_in_r²SCAN": {"C_Q_MHz": 3.53, "η": 0.16}, "C_Q_MHz": {"r²SCAN": 5.34, "LAK": 4.92, "HSE06": 5.6}, "η": {"r²SCAN": 0.14, "LAK": 0.15, "HSE06": 0.14}}, {"nucleus": "⁶⁷Zn of atom 60", "is": "the nearest metal to an H on metal", "neighbours": "O at 1.89, 1.95 and 1.95 Å; H at 1.61 Å; nearest metal In at 2.88 Å", "from_the_defect_Å": 1.61, "in_the_perfect_film": "O at 1.86, 2.00, 2.01 and 2.01 Å; nearest metal In at 2.86 Å", "moved_from_there_Å": 0.54, "in_the_perfect_film_in_r²SCAN": {"C_Q_MHz": -17.8, "η": 0.7}, "C_Q_MHz": {"r²SCAN": 15.7, "LAK": 15.9, "HSE06": 16.1}, "η": {"r²SCAN": 0.6, "LAK": 0.58, "HSE06": 0.6}}, {"nucleus": "¹¹⁵In of atom 0", "is": "a metal with a share of the trapped electrons", "neighbours": "O at 2.12, 2.16, 2.30 and 2.32 Å; nearest metal Ga at 2.66 Å", "from_the_defect_Å": 1.63, "in_the_perfect_film": "O at 2.07, 2.12, 2.15, 2.22, 2.26 and 2.52 Å; nearest metal Zn at 3.12 Å", "moved_from_there_Å": 0.73, "s_electrons_gained_in_r²SCAN": 0.13, "in_the_perfect_film_in_r²SCAN": {"C_Q_MHz": 339, "η": 0.47}, "C_Q_MHz": {"r²SCAN": 196, "LAK": 205, "HSE06": 207}, "η": {"r²SCAN": 0.82, "LAK": 0.93, "HSE06": 0.85}}, {"nucleus": "⁷¹Ga of atom 29", "is": "a metal with a share of the trapped electrons", "neighbours": "O at 1.89, 1.90 and 1.91 Å; nearest metal In at 2.66 Å", "from_the_defect_Å": 1.63, "in_the_perfect_film": "O at 1.83, 1.84, 1.85 and 1.86 Å; nearest metal Ga at 3.05 Å", "moved_from_there_Å": 0.26, "s_electrons_gained_in_r²SCAN": 0.07, "in_the_perfect_film_in_r²SCAN": {"C_Q_MHz": 20.1, "η": 0.12}, "C_Q_MHz": {"r²SCAN": -14.0, "LAK": -15.6, "HSE06": -14.3}, "η": {"r²SCAN": 0.7, "LAK": 0.64, "HSE06": 0.7}}], "other_atoms_within_4_Å": {"columns": "the atom (and its neighbours), its distance from the defect in Å, C_Q in MHz in the perfect film in r²SCAN, the same here in r²SCAN, LAK and HSE06, and η here in r²SCAN", "rows": ["Ga 28 (4 O and 1 H, was 4 O) 1.72 -19.1 15.2 15.2 15.6 0.90", "O 126 (InGa2) 2.29 5.64 5.40 4.96 5.66 0.40", "O 89 (Ga2Zn) 2.53 3.90 3.14 2.90 3.32 0.44", "O 84 (In3Zn) 2.56 2.73 -1.95 1.84 -2.06 0.97", "O 139 (GaZn2) 2.69 4.42 -3.31 -3.10 -3.47 0.75", "O 108 (In2Zn2) 2.74 2.21 1.51 1.43 1.58 0.67", "Zn 68 (4 O) 2.86 -17.5 -15.6 -15.7 -16.3 0.31", "O 160 (In2Zn, was In2Zn2) 2.91 -4.42 -4.80 -4.56 -5.05 0.72", "Zn 69 (5 O) 2.93 22.6 14.8 15.3 15.1 0.84", "O 125 (In2GaZn, was InGaZn) 2.98 3.28 1.64 1.40 1.76 0.66", "O 91 (Ga2Zn) 3.04 5.38 5.05 4.65 5.26 0.51", "O 99 (In2Zn2, was In2Zn) 3.17 3.85 -3.10 -2.96 -3.26 0.63", "O 118 (In2Ga) 3.56 3.91 4.09 -3.78 4.38 0.97", "Zn 52 (4 O) 3.57 -17.9 -17.9 -18.1 -18.5 0.89", "In 6 (6 O) 3.61 -159 -160 -160 -165 0.64", "O 138 (Zn4) 3.64 2.39 3.12 2.96 3.17 0.72", "Ga 27 (4 O) 3.65 -9.0 -16.1 -16.1 -16.9 0.19", "O 129 (InGa2Zn) 3.74 2.23 2.37 2.23 2.42 0.47", "O 72 (InGaZn) 3.84 4.65 4.82 4.44 5.06 0.66", "O 119 (Ga2Zn) 3.90 5.28 5.33 4.93 5.54 0.22"]}, "run_times": ["r²SCAN ground state, with core levels and field gradients, in VASP, 2 runs (162 atoms): 501 to 724 s each on 16 vCPUs (AMD EPYC).", "LAK ground state, with core levels and field gradients, in VASP (162 atoms): 866 s on 16 vCPUs (AMD EPYC).", "HSE06 ground state, with core levels and field gradients, in VASP (162 atoms): 3,264 s on 16 vCPUs (Intel Xeon)."]}